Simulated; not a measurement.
{"formula": "LaCm3O4Cl4", "space_group": "Amm2", "property": "refractive index and optical absorption", "method": {"name": "r²SCAN by independent particles, moved to HSE06's gap, without excitons, local fields, phonons or spin–orbit coupling", "program": "dft", "known_error": "We have no test on magnets, and in our tests on 54 other crystals with direct gaps over 1.2 eV, it missed the refractive index measured below the gap by 3% on average."}, "notes": ["Spin–orbit coupling, which is left out, narrows the band gap by an estimated 0.36 eV, and may move the onsets by as much.", "The onsets share the error of HSE06's gap. We have no test on such magnets, and in our tests on four magnetic dioxides of actinides HSE06 missed the measured gap by 0.3 eV on average.", "The remaining notes are on the crystal's structure and ground state.", "Nearly all the compounds of Cm from which the hull is built are copies of like elements' compounds, so a missing competing phase is likelier than usual.", "The gap in r²SCAN is typically 20 to 30% too narrow, by our tests.", "With spin–orbit coupling a gap in r²SCAN is usually too narrow, so it needn't be nearer the real one than the gap without.", "r²SCAN can choose the wrong magnetic order, or give one to a crystal that really has none."], "structure": {"cell": {"a": 4.023, "b": 8.037, "c": 13.722}, "sites": [["La", "2a", 0, 0, 0], ["Cm", "2a", 0, 0, 0.4953], ["Cm", "4e", 0.5, 0.2501, 0.8231], ["O", "2b", 0.5, 0, 0.4096], ["O", "2b", 0.5, 0, 0.9084], ["O", "4d", 0, 0.2466, 0.4089], ["Cl", "2a", 0, 0, 0.2267], ["Cl", "2a", 0, 0, 0.7259], ["Cl", "4e", 0.5, 0.2458, 0.5958]], "relaxed_in": "r²SCAN", "starting_structure": "a guess, made by putting other elements into another crystal's structure, with its cell estimated from like compounds, by learned potentials and a fit to DFT's volumes"}, "values": {"refractive_index_at_long_wavelengths": 2.01, "electronic_permittivity": 4.04, "refractive_index_at_589_nm": 2.04, "refractive_index_at_589_nm_by_polarisation": {"along a": 2.05, "along b": 2.05, "along c": 2.02}, "birefringence_at_long_wavelengths": 0.035, "birefringence_at_589_nm": 0.037, "abbe_number": 46, "onset_of_direct_absorption_at_1_per_μm_eV": 5.8, "onset_above_band_gap_eV": 0.29, "onset_of_direct_absorption_at_10_per_μm_eV": 6.04, "direct_absorption_at_589_nm_per_μm": 0, "efficiency_of_an_ideal_solar_cell_0.5_μm_thick_by_direct_absorption_percent": 0.0}, "ground_state": {"method": "r²SCAN", "program": "dft", "energy_above_hull_meV_per_atom": 4, "magnetic_order": "antiferromagnetic"}, "notes_on_the_results": {"notes": ["Every transition is moved up by 1.64 eV, which makes the least direct gap 5.70 eV, as in HSE06. The band gap in HSE06 is 5.51 eV, and without phonons nothing is absorbed between the two.", "The transition across r²SCAN's least direct gap is weak: its Kane energy 2|p|²/m is 0.06 eV, as a mean over polarisations (0.00 along a, 0.17 along b and 0.00 along c). The first transition at that point whose mean Kane energy is 1 eV or more lies 1.78 eV higher.", "Some polarisation reaches 1 per μm at 5.74 eV, and at 5.87 eV all of them do, a spread of 0.13 eV. By axis, it is first reached at 5.87 eV along a, 5.74 eV along b and 5.85 eV along c.", "Up to 13 eV, the mean ε₂, smoothed by 0.1 eV, has peaks of 1.9 at 6.3 eV and 7.0 at 10.8 eV.", "In a magnet one shift for all transitions is crude, and those within an ion's own shell, which colour many such crystals, are missing. If p, d or f levels of Cm form a band edge, spin–orbit coupling mixes them, which can brighten a weak or forbidden transition, though not one that parity forbids, and can shrink the spread between polarisations. r²SCAN misplaces the f levels of La and Cm, so the transitions from or to them are unreliable."]}, "run_times": {"this_property": ["HSE06 single point with band energies (24 atoms, 18 k-points, bands at 8 k-points, spin-polarised): 13 min on 16 vCPUs (Intel Xeon).", "r²SCAN single point with independent-particle optics, 2 runs (24 atoms, 144 k-points, spin-polarised): 66 s (1 k-point for the optics, 143 empty bands) and 20 min (183 empty bands, k·p interpolation between the k-points) on 16 vCPUs (AMD EPYC).", "Together these used 9.0 vCPU-hours."]}}